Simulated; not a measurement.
{"material": "amorphous Hf₅₇Zr₁₉Sc₁₆Ti₈ oxide", "family": "amorphous high-κ oxides", "design": {"base": "Hf", "second": "Zr", "second_percent": 19, "third": "Ti", "third_percent": 8, "fourth": "Sc", "fourth_percent": 16, "nitrogen": 0}, "nominal_atomic_percent": {"Hf": 19.52, "O": 65.75, "Sc": 5.48, "Ti": 2.74, "Zr": 6.51}, "method": "One cell of this glass, which learned potentials quenched from the melt and DFT then relaxed. One cell's values scatter about the glass's. Springs kept the hot anions from pairing. So fast a quench leaves more disorder than a real glass has, and the composition may really crystallise or unmix. VASP then calculated the cells in r²SCAN+rVV10 at one k-point, without spin. A cell counts as relaxed if no force is over 0.15 eV/Å. A learned potential proposes how the ions follow a strain or a field, and directions in which it slides are pinned. That can leave one cell's modulus a fifth too high. The moduli are Voigt's averages, an upper bound. Neighbours are counted within 1.32 times the cation's usual distance to its three nearest anions, and their means are over the cations. The mean bond length averages each kind of bond's median. The formation energy is from the elements' crystals and molecules, whose runs had their own cutoff and k-meshes, with no correction. The electrons' responses are plain r²SCAN's. The spectrum is of independent electrons on a finer mesh, with the empty bands raised by HSE06's shift. Tauc's line is fitted where α is 30,000 to 200,000 per cm, and no gap is given where it ends well below the cells' lowest transitions. The index is at 633 nm, from ε∞ in a finite field, with that spectrum's dispersion.", "check_against_measurements": {"summary": "Against measurements on dense films and bulk glasses of oxides and oxynitrides, this method's mean error, and its root-mean-square error in a change, were: density 1% low and 5% (45 cases); Young's modulus 18% low and 21% (29 cases); index 1% high and 3% (34 cases); dielectric constant κ 3% low and 37% (76 cases); Tauc gap 13% low and 23% (31 cases, and 1 with no value). Over amorphous materials of all sorts, they were 1% high and 2% for 50 bond lengths, and 1% high and 13% for 53 coordination numbers. No formation energy or thermal conductivity was compared.", "properties": {"density": {"bar": "met", "least_change_taken_as_resolved": "12%"}, "Young's modulus": {"bar": "missed, with an error in a change of 21% (23% among films), against a bar of 11% and 64% for predicting no change", "least_change_taken_as_resolved": "26%"}, "refractive index": {"bar": "missed, with an error in a change of 4.1% among films, against a bar of 3.5% and 19% for predicting no change", "least_change_taken_as_resolved": "7%"}, "dielectric constant κ": {"bar": "missed, with an error in a change of 37% (45% among films), against a bar of 15% and 90% for predicting no change", "least_change_taken_as_resolved": "57%"}, "Tauc gap": {"bar": "missed, with an error in a change of 23%, against a bar of 9% and 39% for predicting no change", "least_change_taken_as_resolved": "26%"}, "mean bond length": {"bar": "missed, with an error in a change of 2.7% among films, against a bar of 2% and 22% for predicting no change", "least_change_taken_as_resolved": "4%"}, "mean coordination number": {"bar": "missed, with an error in a change of 13% (15% among films), against a bar of 10% and 69% for predicting no change", "least_change_taken_as_resolved": "17%"}}}, "atoms_in_the_cell": {"Hf": 20, "O": 67, "Sc": 6, "Ti": 3, "Zr": 6}, "density_g_per_cm3": 7.426, "youngs_modulus_gpa": 121.663, "mean_coordination": 6.314, "mean_bond_length_angstrom": 2.102, "formation_energy_ev_per_atom": -3.68, "static_dielectric_constant": 20.506, "refractive_index": 2.129, "tauc_gap_ev": 4.716, "bulk_modulus_gpa": 97.488, "shear_modulus_gpa": 47.083, "electronic_dielectric_constant": 4.387, "hse06_gap_between_levels_at_gamma_ev": 5.015, "failures": [], "structure_from_the_learned_potential": {"cubic_cell_side_angstrom": 10.807, "positions_angstrom": {"Hf": [[3.824, 10.482, 0.389], [7.439, 3.01, 3.083], [6.45, 8.649, 5.676], [1.256, 9.981, 2.989], [1.06, 6.345, 7.477], [3.209, 8.253, 5.78], [0.901, 3.14, 8.161], [8.683, 8.972, 3.195], [3.779, 5.959, 9.256], [0.08, 3.337, 1.661], [6.684, 5.907, 8.104], [9.75, 8.769, 6.152], [2.915, 1.988, 3.312], [8.181, 3.188, 6.917], [9.842, 0.235, 8.395], [6.598, 0.597, 8.782], [1.96, 0.505, 6.188], [1.897, 5.062, 4.695], [5.795, 10.471, 2.709], [5.136, 2.725, 0.336]], "O": [[8.151, 9.998, 5.106], [7.398, 3.983, 8.707], [10.311, 9.79, 10.149], [2.286, 9.608, 4.729], [10.175, 9.786, 1.986], [5.458, 10.167, 4.699], [6.82, 3.237, 1.244], [2.586, 6.594, 0.062], [9.634, 4.04, 5.801], [4.915, 7.453, 5.014], [8.897, 9.168, 7.985], [5.399, 0.856, 1.094], [4.256, 4.515, 10.647], [9.603, 2.815, 8.481], [8.987, 6.978, 2.909], [5.365, 10.153, 9.727], [2.726, 2.208, 7.649], [10.568, 7.134, 0.438], [3.907, 3.373, 2.194], [0.267, 10.106, 6.898], [10.087, 1.511, 0.755], [7.11, 4.784, 3.904], [6.026, 7.712, 7.413], [0.784, 1.071, 9.051], [5.302, 6.095, 1.993], [1.604, 8.208, 2.063], [5.441, 7.041, 9.897], [3.191, 7.266, 7.737], [1.322, 3.348, 3.81], [8.26, 6.248, 9.347], [1.039, 3.274, 10.387], [7.942, 8.478, 0.457], [0.358, 1.846, 6.588], [3.972, 4.418, 5.189], [3.295, 9.857, 7.046], [8.245, 0.406, 9.888], [1.212, 5.074, 1.646], [9.681, 4.466, 0.382], [8.297, 2.093, 4.995], [3.169, 6.002, 3.422], [9.461, 3.116, 2.998], [10.532, 8.875, 4.239], [3.426, 1.699, 5.262], [1.012, 0.855, 4.253], [3.399, 0.138, 2.606], [0.627, 7.566, 9.002], [8.097, 7.604, 5.244], [1.499, 1.933, 1.806], [7.507, 5.225, 6.458], [8.146, 1.061, 7.352], [6.094, 10.276, 7.109], [6.685, 8.556, 3.034], [10.123, 6.841, 6.502], [1.773, 6.941, 5.632], [10.523, 5.057, 8.632], [6.098, 2.472, 6.566], [4.889, 4.877, 7.909], [6.105, 1.581, 3.671], [5.599, 2.164, 9.299], [3.063, 9.075, 9.893], [4.874, 9.055, 1.404], [1.706, 10.453, 0.761], [2.089, 4.985, 8.815], [3.266, 1.555, 10.567], [7.835, 10.765, 2.18], [0.047, 5.652, 4.058], [1.439, 4.45, 6.545]], "Sc": [[10.447, 2.43, 4.78], [5.171, 5.7, 4.039], [0.782, 5.508, 10.419], [4.528, 8.942, 8.432], [9.229, 8.014, 9.764], [0.12, 6.853, 2.435]], "Ti": [[1.459, 1.455, 10.736], [9.142, 0.014, 0.741], [9.013, 4.439, 9.52]], "Zr": [[4.216, 3.195, 6.762], [3.377, 5.323, 1.543], [8.942, 5.769, 4.841], [6.201, 7.657, 0.99], [1.278, 8.578, 10.752], [6.772, 0.81, 5.525]]}}, "structure_relaxed_by_dft": {"cubic_cell_side_angstrom": 10.78, "positions_angstrom": {"Hf": [[3.833, 10.466, 0.344], [7.429, 2.98, 3.053], [6.439, 8.622, 5.632], [1.28, 9.993, 2.952], [1.043, 6.319, 7.461], [3.196, 8.213, 5.747], [0.889, 3.129, 8.167], [8.664, 8.972, 3.144], [3.754, 5.951, 9.226], [0.118, 3.339, 1.713], [6.667, 5.888, 8.118], [9.714, 8.738, 6.107], [2.931, 1.998, 3.329], [8.158, 3.192, 6.906], [9.829, 0.255, 8.334], [6.587, 0.628, 8.738], [1.96, 0.471, 6.185], [1.892, 5.037, 4.694], [5.752, 10.455, 2.697], [5.104, 2.731, 0.324]], "O": [[8.14, 9.974, 5.064], [7.368, 3.968, 8.707], [10.293, 9.779, 10.114], [2.283, 9.572, 4.701], [10.171, 9.815, 1.974], [5.427, 10.142, 4.689], [6.815, 3.227, 1.211], [2.567, 6.595, 0.048], [9.625, 4.016, 5.803], [4.906, 7.417, 4.993], [8.875, 9.152, 7.948], [5.39, 0.865, 1.071], [4.245, 4.528, 10.626], [9.572, 2.792, 8.488], [8.944, 6.967, 2.887], [5.364, 10.145, 9.678], [2.693, 2.174, 7.651], [10.548, 7.138, 0.457], [3.898, 3.378, 2.189], [0.279, 10.054, 6.867], [10.07, 1.539, 0.748], [7.098, 4.748, 3.887], [6.019, 7.675, 7.365], [0.781, 1.073, 9.05], [5.299, 6.097, 1.996], [1.624, 8.208, 2.059], [5.439, 7.028, 9.845], [3.157, 7.235, 7.704], [1.304, 3.333, 3.789], [8.241, 6.233, 9.366], [1.052, 3.277, 10.394], [7.954, 8.495, 0.496], [0.314, 1.795, 6.612], [3.955, 4.368, 5.174], [3.293, 9.812, 7.019], [8.228, 0.426, 9.846], [1.221, 5.087, 1.656], [9.675, 4.452, 0.424], [8.263, 2.098, 4.982], [3.167, 5.99, 3.433], [9.438, 3.087, 3.002], [10.513, 8.816, 4.185], [3.425, 1.676, 5.275], [1.025, 0.852, 4.268], [3.416, 0.151, 2.607], [0.59, 7.541, 8.979], [8.082, 7.58, 5.221], [1.496, 1.878, 1.836], [7.482, 5.201, 6.453], [8.135, 1.064, 7.314], [6.091, 10.244, 7.088], [6.662, 8.558, 3.025], [10.087, 6.811, 6.479], [1.752, 6.901, 5.61], [10.475, 5.029, 8.631], [6.079, 2.451, 6.572], [4.868, 4.866, 7.886], [6.066, 1.582, 3.652], [5.53, 2.174, 9.245], [3.074, 9.043, 9.838], [4.864, 9.04, 1.374], [1.73, 10.426, 0.746], [2.062, 4.966, 8.808], [3.251, 1.576, 10.552], [7.812, 10.776, 2.16], [0.037, 5.614, 4.035], [1.423, 4.413, 6.537]], "Sc": [[10.403, 2.383, 4.788], [5.161, 5.658, 4.037], [0.756, 5.499, 10.415], [4.555, 8.905, 8.394], [9.222, 8.012, 9.735], [0.117, 6.882, 2.47]], "Ti": [[1.445, 1.456, 10.728], [9.122, 0.048, 0.722], [8.978, 4.408, 9.538]], "Zr": [[4.195, 3.167, 6.786], [3.366, 5.345, 1.54], [8.907, 5.735, 4.825], [6.209, 7.641, 0.991], [1.294, 8.557, 10.718], [6.742, 0.805, 5.508]]}}, "run_times": ["melt and quench on the learned potential PET-MAD-S 1.6 (with VASP's single points, to correct its pressure), 6 runs (97 to 102 atoms): 8,510 to 12,440 s each on 4 vCPUs (AMD EPYC).", "r²SCAN+rVV10 relaxation in VASP, 6 runs (97 to 102 atoms): 313 to 1,542 s each on 16 vCPUs (AMD EPYC, Intel Xeon).", "r²SCAN response to a field in VASP, 4 runs (97 to 102 atoms): 958 to 5,210 s each on 16 vCPUs (AMD EPYC, Intel Xeon).", "r²SCAN+rVV10 force constants in VASP, 4 runs (97 to 102 atoms): 626 to 1,253 s each on 16 vCPUs (AMD EPYC, Intel Xeon).", "r²SCAN+rVV10 elastic constants in VASP, 5 runs (97 to 102 atoms): 1,237 to 1,723 s each on 16 vCPUs (AMD EPYC).", "HSE06 levels in VASP, 4 runs (97 to 102 atoms): 177 to 381 s each on 16 vCPUs (AMD EPYC, Intel Xeon).", "r²SCAN optical spectrum in VASP, 4 runs (97 to 102 atoms): 789 to 1,030 s each on 16 vCPUs (AMD EPYC).", "r²SCAN+rVV10 elastic constants in VASP, with no result: 2,462 s on 16 vCPUs (AMD EPYC)."]}